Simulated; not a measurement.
{"formula": "RbZnBe3F9", "space_group": "P-6c2", "property": "a calculation that gave no result", "of": {"calculation": "the study of a defect", "settings": {"put": "Cr", "on": "Zn", "light": true}}, "method": {"name": "the study of a defect, for the crystal as relaxed in r²SCAN", "program": "VASP 6.6.1"}, "notes": ["The remaining notes are on the crystal's structure and ground state.", "The gap of a halide in r²SCAN is typically 25 to 35% too narrow, by our tests."], "structure": {"cell": {"a": 6.675, "c": 9.674}, "sites": [["Rb", "2a", 0, 0, 0], ["Zn", "2c", "1/3", "2/3", 0], ["Be", "6k", 0.4561, 0.0559, 0.25], ["F", "6k", 0.4249, 0.2766, 0.25], ["F", "12l", 0.0817, 0.4213, 0.1192]], "relaxed_in": "r²SCAN", "starting_structure": "a calculated one from the Materials Project"}, "ground_state": {"method": "r²SCAN", "program": "our DFT code", "energy_above_hull_meV_per_atom": 0, "magnetic_order": "none"}, "notes_on_the_results": {"notes": ["Its levels aren't settled, since at a charge of +4 and +2 a run didn't finish or didn't settle."]}, "run_times": {"this_calculation": ["Our DFT code, r²SCAN single point (28 atoms, 48 k-points): 18 s on 4 vCPUs (Intel Xeon).", "Our DFT code, HSE06 single point with band energies (28 atoms, 18 k-points, bands at 1 k-point): 59 s on 16 vCPUs (Intel Xeon).", "Our DFT code, r²SCAN single point with band energies (28 atoms, 75 k-points, bands at 4 k-points): 26 s on 4 vCPUs (Intel Xeon).", "Our DFT code, r²SCAN DFPT Γ-point phonons, permittivity and Born charges with their ground state (28 atoms, 48 k-points, further k-points of its own for the field's response): 1.8 min on 16 vCPUs (Intel Xeon)."]}}